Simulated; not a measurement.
{"formula": "Cu2HgIn2S5", "space_group": "Cm", "property": "point defect", "of": {"defect": "Cu on In's site", "site": ["In", "2a", 0.7924, 0, 0.8068]}, "method": {"name": "r²SCAN supercell at one k-point, searched from several starting structures in PBEsol, corrected for its size, and set against HSE06's band edges", "program": "VASP 6.6.1, with our DFT code for the band edges and the permittivity, and pydefect 0.10.1 for the correction", "known_error": "This sort of defect wasn't checked systematically, but donors' levels deeper than 0.1 eV were 0.4 eV from measured ones on average, and anion vacancies' 0.6 eV; formation energies were 0.5 eV off for Schottky and Frenkel pairs, nearly all in halides, and a like calculation of neutral oxygen vacancies was 0.8 eV off; those tests had no host whose gap r²SCAN closes."}, "notes": ["Charges from 0 to −4 were calculated, in a supercell of 50 atoms whose images lie 9.7 Å apart. There, at one mean-value k-point, away from Γ, VASP relaxed 17 defect structures with PBEsol, and then, with r²SCAN, the best at each charge that the defect held. A relaxation stops, often at its first step in the second functional, once it is predicted to gain under 4 meV more in the first or 8 meV in the second, and that gain is counted. One that runs out of steps may have up to 50 meV left. The size correction (after Kumagai and Oba) uses a static permittivity of 13.9 to 15.8 by axis, from our DFT code's perturbation theory with r²SCAN. That functional gives this crystal next to no gap, so the permittivity is a rough one, from a coarse k-mesh that avoids the points of high symmetry. Of two sites it is on the one that is lowest at a charge of −2, by 0.47 eV in PBEsol. Its other charges were started only there, and on another site its levels may differ.", "The remaining notes are on the crystal's structure and ground state.", "r²SCAN puts Cu's and Ag's filled d levels too high, so such a compound's gap is typically 0.6 to 1.1 eV too narrow, and can close."], "caution": "Some of these results are doubtful; see the notes after them.", "values": {"host_band_gap_eV": 0.74, "stable_charges": [0, -1, -2], "further_charges_may_be_stable": true, "transition_levels": [{"charges": "0/-1", "above_valence_band_eV": 0.03, "below_conduction_band_eV": 0.72, "kind": "shallow acceptor"}, {"charges": "-1/-2", "above_valence_band_eV": 0.11, "below_conduction_band_eV": 0.64, "kind": "shallow acceptor"}], "formation_energy_with_fermi_level_at_valence_band_top_eV": {"0": 1.2, "-1": 1.23, "-2": 1.33}, "formation_energy_with_fermi_level_in_mid_gap_eV": 0.59, "growth_for_these_energies": {"favours_the_defect": "most", "chemical_potentials_from_elements_at_0_K_eV": {"Cu": -0.17, "In": -1.44}, "in_equilibrium_with": ["the phases into which the crystal would decompose, in its place", "solid CuInS₂ from the Materials Project", "solid Cu₂InS₃ from Alexandria"]}, "opposite_growth": {"chemical_potentials_from_elements_at_0_K_eV": {"Cu": -0.31, "In": -1.29}, "in_equilibrium_with": ["the phases into which the crystal would decompose, in its place", "elemental Hg", "solid HgS from the Materials Project", "solid CuInS₂ from the Materials Project", "solid HgIn₂S₄ from the Materials Project"], "adds_to_formation_energy_eV": 0.29}}, "structure": {"cell": {"a": 20.693, "b": 3.966, "c": 5.594, "beta": 105.4}, "sites": [["Cu", "2a", 0, 0, 0], ["Cu", "2a", 0.1904, 0, 0.1943], ["Hg", "2a", 0.4031, 0, 0.4162], ["In", "2a", 0.5949, 0, 0.6054], ["In", "2a", 0.7924, 0, 0.8068], ["S", "2a", 0.0946, 0, 0.3321], ["S", "2a", 0.2857, 0, 0.526], ["S", "2a", 0.4997, 0, 0.7936], ["S", "2a", 0.6939, 0, 0.9818], ["S", "2a", 0.9012, 0, 0.1216]], "relaxed_in": "r²SCAN", "starting_structure": "a calculated one, made by putting other elements into a structure from the Materials Project or the Crystallography Open Database and relaxing it with the learned potential PET-OMat"}, "ground_state": {"method": "r²SCAN", "program": "our DFT code", "energy_above_hull_meV_per_atom": 13, "magnetic_order": "none"}, "notes_on_the_results": {"notes": ["Aligned by the mean electrostatic potential, HSE06's valence-band top lies 0.61 eV below r²SCAN's, and its conduction-band bottom 0.13 eV above r²SCAN's, whose gap is 0.00 eV with the supercell's settings. Since its bands meet or nearly do, r²SCAN's edges needn't be the same states as HSE06's, so whatever rests on them is rough. Spin–orbit coupling is left out, and may narrow that gap by up to a few tenths of an eV. Unless it is said below, a deep level stays put while those edges move, so its depth changes by that edge's shift.", "The level (0/−1) is shallow: no deeper state of its hole was found by a search that began in PBEsol, and a hydrogen-like model with a calculated band mass of 0.43 free-electron masses binds it by roughly 0.027 eV. The level (−1/−2) is shallow: no deeper state of its hole was found by a search that began in PBEsol, and a hydrogen-like model with a calculated band mass of 0.43 free-electron masses binds it by roughly 0.11 eV.", "At a charge of −2, it has 4 S at 2.29 to 2.33 Å, where In had 4 S at 2.46 to 2.51 Å.", "These energies put the crystal 13 meV per atom above its competing phases of other formulas, which is within the functional's error, so it is taken as level with them, which narrows the chemical potentials' range or fixes them.", "Where Cu has a partly filled d or f shell, its levels are less sure, since r²SCAN misplaces such a shell. No run was made at a positive charge, since the search stops where PBEsol shows no level of the defect's own for more holes, so such a state isn't ruled out.", "With the Fermi level less than 0.08 eV below the conduction-band bottom its energy is below zero, so it would form until it had pushed the Fermi level back.", "With so narrow a gap in r²SCAN the bands are far from parabolic, so the band mass is rough, and so is a shallow level's depth. Only the nearest neighbours are listed, so longer bonds may be left out."]}, "run_times": {"this_property": ["Our DFT code, r²SCAN single point (10 atoms, 40 k-points): 10 s on 4 vCPUs (AMD EPYC).", "Our DFT code, HSE06 single point with band energies, 2 runs (10 atoms, 100 k-points): 4.4 min (bands at 1 k-point) and 7.2 min (bands at 5 k-points) on 16 vCPUs (AMD EPYC).", "Our DFT code, HSE06 single point (10 atoms, 100 k-points): 3.1 min on 16 vCPUs (AMD EPYC).", "Our DFT code, r²SCAN single point with band energies (10 atoms, 100 k-points, bands at 4 k-points): 22 s on 4 vCPUs (AMD EPYC).", "Our DFT code, r²SCAN DFPT permittivity and Born charges with their ground state (10 atoms, 48 k-points): 2.5 min on 16 vCPUs (AMD EPYC).", "Our DFT code, r²SCAN DFPT Γ-point phonons with their ground state (10 atoms, 48 k-points): 17 min on 16 vCPUs (AMD EPYC).", "pydefect, finite-size charge corrections, 16 runs: 2 to 3 s each on 4 vCPUs (AMD EPYC), summing to 39 s.", "Its runs, timed or not, include those on the perfect crystal, and any on an element, but not those behind its hull of competing phases."]}}